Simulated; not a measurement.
{"formula": "Bi2NiRuO8", "space_group": "Cmmm", "property": "Bader charges", "method": {"name": "r²SCAN+U (U = 2.4 eV on Ni), with Bader's analysis of the density", "program": "our DFT code", "known_error": "In our tests on over 100 crystals, our DFT code's and VASP's mean charges of an element differed by 0.01 e in the median, and by about 0.3 e at most, in perchlorates, where our DFT code's match a calculation with all the electrons."}, "notes": ["Sites are numbered by element in the order of the structure's list, and are given only where an element's atoms differ by 0.05 e or more.", "A Bader charge is not an oxidation state: in a salt it's usually smaller, and in an alloy it also counts how the atoms share the space.", "Our own script averages the atoms' charges, and gives any maximum of the density on a bond between two like atoms of a non-metal or metalloid to those atoms.", "The values leave out spin–orbit coupling.", "The remaining notes are on the crystal's structure and ground state.", "The magnetic orders were compared without spin–orbit coupling, which is strong on Ru, and can change which is lowest.", "r²SCAN+U can choose the wrong magnetic order, or give one to a crystal that really has none."], "caution": "The crystal's structure or ground state is in some doubt; see the notes after the results.", "structure": {"cell": {"a": 6.623, "b": 6.685, "c": 6.612}, "sites": [["Bi", "4k", 0, 0, 0.246], ["Ni", "2b", 0.5, 0, 0], ["Ru", "2c", 0.5, 0, 0.5], ["O", "4i", 0, 0.2033, 0], ["O", "4j", 0, 0.2071, 0.5], ["O", "8o", 0.3179, 0, 0.2627]], "relaxed_in": "r²SCAN+U (U = 2.4 eV on Ni)", "starting_structure": "a calculated one from the Alexandria database"}, "values": {"mean_charges_e": {"Bi": 2.52, "Ni": 1.41, "Ru": 2.03, "O": -1.06}, "charges_of_unlike_sites_e": {"O1": -1.11, "O2": -1.07, "O3": -1.03}, "mean_basin_volumes_Å3": {"Bi": 13.2, "Ni": 9.2, "Ru": 10.6, "O": 12.5}}, "ground_state": {"method": "r²SCAN+U", "program": "our DFT code", "energy_above_hull_meV_per_atom": 55, "magnetic_order": "antiferromagnetic"}, "notes_on_the_results": {"notes": ["The remaining notes are on the crystal's structure and ground state.", "In its magnetic order, a distortion shifts atoms by up to 0.03 Å, which is averaged out in the structure that is given.", "The crystal has moments on Ru, which has no U, and in our tests on such compounds so narrow a gap in r²SCAN+U was typically a seventh of HSE06's."]}, "run_times": {"this_property": ["Our DFT code, r²SCAN+U single point with Bader charges (24 atoms, 140 k-points, spin-polarised): 32 s on 16 vCPUs (AMD EPYC)."]}}